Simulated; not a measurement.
{"formula": "Y3Fe2Ir4", "space_group": "P-1", "property": "magnetic ground state among collinear orders", "method": {"name": "r²SCAN", "program": "dft", "known_error": "On metals of V to Ni other than oxides and halides in our tests, it told rightly whether a magnet has a net moment or is an antiferromagnet in 82 of 96, made strong magnets' net moments 14% too large on average, and gave moments to 13 of 22 that have no magnetic order. Its competing phases and elements may have used any of our builds. Put on one zero, their energies agreed within 0.13 meV per atom in nine of ten, but about one magnetic run in fifty ended in another state."}, "notes": ["The moments are spins alone, and a site's is that within a sphere whose radius is about 0.4 of its atom's shortest bond.", "A label such as Y2 counts that element's sites, in the structure's order.", "The values with spin–orbit coupling rest on a further run, with no atom moved and the spins started along c. All the others leave it out.", "The polarisation is averaged over about 0.1 eV.", "Moments that are too large can reverse the polarisation's sign, as they do in iron.", "r²SCAN puts the magnetic metals Cr, Fe and Co too low in energy beside many of their compounds, so one that has been made can seem unstable, most of all where that element is among its competing phases.", "In our tests r²SCAN made most magnetic metals' net moments too large, a few by over half. A weak moment can be several times too large, and even a large one may not be real."], "caution": "Some of these results are doubtful; see the notes after them.", "values": {"magnetic_order": "ferrimagnetic", "kind_of_order_is_decided_in_this_method": false, "net_moment_μB_per_formula_unit": 0.16, "magnetisation_T": 0.012, "site_moments_μB": {"Y2": -0.1, "Y3": 0.11, "Fe1": -2.95, "Fe2": -2.92, "Fe3": 2.91, "Ir1": -0.26, "Ir2": 0.22, "Ir3": 0.16, "Ir4": -0.15, "Ir5": 0.15}, "spin_polarisation_at_fermi_level_percent": 9, "with_spin_orbit": {"sizes_of_spin_moments_μB": {"Fe": 2.91, "Ir": {"from": 0.14, "to": 0.25}}, "net_spin_moment_μB_per_formula_unit": 0.14}, "without_it_on_the_same_k_points": {"sizes_of_spin_moments_μB": {"Fe": 2.92, "Ir": {"from": 0.14, "to": 0.26}}, "net_spin_moment_μB_per_formula_unit": 0.15}, "list_of_orders": [{"order": "spins opposed in none of the Fe1–Fe2 pairs at 2.56 Å, half of the Fe2–Fe3 pairs at 4.60 Å, none of the Fe1–Fe2 pairs at 4.64 Å and all of the Fe3–Fe3 pairs at 5.15 Å", "energy_meV_per_magnetic_atom": -20}, {"order": "the ground state's order (spins opposed in none of the Fe1–Fe2 pairs at 2.56 Å, all of the Fe2–Fe3 pairs at 4.60 Å, none of the Fe1–Fe2 pairs at 4.64 Å and none of the Fe3–Fe3 pairs at 5.15 Å)", "energy_meV_per_magnetic_atom": -18.9}, {"order": "spins opposed in none of the Fe1–Fe2 pairs at 2.56 Å, none of the Fe2–Fe3 pairs at 4.60 Å, none of the Fe1–Fe2 pairs at 4.64 Å and all of the Fe3–Fe3 pairs at 5.15 Å", "energy_meV_per_magnetic_atom": -15.0}, {"order": "parallel spins", "energy_meV_per_magnetic_atom": 0}, {"order": "spins opposed in all of the Fe1–Fe2 pairs at 2.56 Å, all of the Fe2–Fe3 pairs at 4.60 Å, all of the Fe1–Fe2 pairs at 4.64 Å and all of the Fe3–Fe3 pairs at 5.15 Å", "energy_meV_per_magnetic_atom": 46}]}, "structure": {"cell": {"a": 5.121, "b": 5.171, "c": 13.26, "alpha": 86.78, "beta": 88.28, "gamma": 63.65}, "sites": [["Y", "2i", 0.1514, 0.1726, 0.2108], ["Y", "2i", 0.1658, 0.1716, 0.458], ["Y", "2i", 0.4906, 0.5072, 0.126], ["Fe", "1a", 0, 0, 0], ["Fe", "1d", 0.5, 0, 0], ["Fe", "2i", 0.3452, 0.3282, 0.6664], ["Ir", "1c", 0, 0.5, 0], ["Ir", "1h", 0.5, 0.5, 0.5], ["Ir", "2i", 0.1558, 0.6732, 0.3315], ["Ir", "2i", 0.1914, 0.1504, 0.8361], ["Ir", "2i", 0.3424, 0.8277, 0.6672]], "relaxed_in": "r²SCAN", "starting_structure": "a guess, made by putting other elements into another crystal's structure, and relaxing or resizing it with learned potentials"}, "ground_state": {"method": "r²SCAN", "program": "dft", "energy_above_hull_meV_per_atom": 5}, "notes_on_the_results": {"notes": ["By their coarse meshes of k-points, the list's energies can be several meV off.", "The magnetic order is undecided, since the lowest states are too close to rank with confidence. One of them has a net moment of 2.7 μB per formula unit, and the values are for another. Spins are parallel out to 2.56 Å, and opposed in all of the Fe2–Fe3 pairs at 4.61 Å and in none of the Fe1–Fe2 pairs at 4.64 Å.", "This is the lowest state found from 21 collinear starts. The list's distances and energies, per Fe, are from rougher runs with fewer k-points, on the structure relaxed from parallel spins. With the two compared states relaxed and with the full k-points, this state lies 22 meV per Fe below parallel spins. The order that is lowest in the list has no final run to set against this one, so the pattern of the opposed spins is in doubt. The list leaves out further states, from −13.6 up."]}}